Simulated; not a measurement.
{"formula": "Mg2Ti3O8", "space_group": "P6_3mc", "property": "point defect", "of": {"defect": "O vacancy", "site": ["O", "6c", 0.1634, 0.8366, 0.2713]}, "method": {"name": "DD-RSH-CAM supercell at one k-point, with the atoms held where r²SCAN left them after a search in PBEsol, and corrected for its size", "program": "Our DFT code for the hybrid's energies, with VASP 6.6.1 for the search and the defect's orbitals, our DFT code for the band gap and the permittivities, and pydefect 0.10.1 for the correction", "known_error": "Seven anion vacancies' levels were 0.2 eV from measured ones on average. Those checks against measurement, and any on this hybrid's levels in the notes, took its energies from VASP, and weren't repeated with our DFT code's, which are used here."}, "notes": ["The remaining notes are on the crystal's structure and ground state.", "In a wide-gap oxide of Ti, V, Nb, Ta, Mo or W, the gap in r²SCAN is typically 0 to 15% below the measured edge of absorption, by our tests."], "caution": "Some of these results are doubtful; see the notes after them.", "values": {"host_band_gap_eV": 5.76, "stable_charges": [2, 1, 0], "further_charges_may_be_stable": true, "transition_levels": [{"charges": "+2/+1", "above_valence_band_eV": 4.56, "below_conduction_band_eV": 1.2}, {"charges": "+1/0", "above_valence_band_eV": null, "below_conduction_band_eV": null}]}, "structure": {"cell": {"a": 5.915, "c": 9.341}, "sites": [["Mg", "2b", "1/3", "2/3", 0], ["Mg", "2b", "1/3", "2/3", 0.3931], ["Ti", "6c", 0.1628, 0.8372, 0.6726], ["O", "2a", 0, 0, 0.0649], ["O", "2b", "1/3", "2/3", 0.7856], ["O", "6c", 0.1634, 0.8366, 0.2713], ["O", "6c", 0.4811, 0.5189, 0.5503]], "relaxed_in": "r²SCAN", "starting_structure": "a calculated one from the Materials Project"}, "ground_state": {"method": "r²SCAN", "program": "our DFT code", "energy_above_hull_meV_per_atom": 48, "magnetic_order": "none"}, "notes_on_the_results": {"notes": ["Charges from +2 to 0 were calculated, in a supercell of 78 atoms whose images lie 10.2 Å apart. There, at one mean-value k-point, away from Γ, VASP relaxed seven defect structures with PBEsol, and then, with r²SCAN, the best at each charge that the defect held. A relaxation stops, often at its first step in the second functional, once it is predicted to gain under 4 meV more in the first or 8 meV in the second, and that gain is counted. One that runs out of steps may have up to 50 meV left. The size correction (after Kumagai and Oba) uses a static permittivity of 8 to 83 by axis. Of three sites it is on the one that is lowest at a charge of +2, by 0.46 and 0.98 eV in PBEsol. Its other charges were started only there, and on another site its levels may differ. Of the four sites that O has, only three were calculated.", "VASP then ran DD-RSH-CAM on two of the defect's structures and on the perfect cell, with the atoms held. Those are the states that were stable in r²SCAN or might become so, and the hybrid hasn't tested any other charge. The valence-band top is the perfect cell's highest level, moved by r²SCAN's step from its k-point to the true top, and the gap of 5.8 eV is DD-RSH-CAM's by our DFT code. DD-RSH-CAM's share of exact exchange falls from 100% at short range to 22% at long range, which is the inverse of the crystal's electronic permittivity, and is half way between at 0.3 Å. Where a band edge is made of d levels whose shell isn't full, DD-RSH-CAM's gap can be far too wide: by 1 to 3 eV in the monoxides from MnO to NiO (Liu et al., 2020, J. Phys.: Condens. Matter 32, 015502). In our tests it is 0.7 eV too wide in TiO₂, whose shell is empty, and in LiCoO₂, whose cobalt has no moment, it is 6.5 eV where HSE06 gives 4.2. Our DFT code then ran each of VASP's DD-RSH-CAM supercells again, with its own PAW files, starting from VASP's spins, and sought no other spin. The hybrid's energies and forces, the potentials for its size corrections and the perfect cell's levels are all our DFT code's. VASP's runs give only the shapes and heights of the defect's orbitals, which decide whether a state counts, and the atoms' shares of the spin.", "As the Fermi level rises through the gap, the defect's charge goes from +2 to +1, then 0. (+2/+1) lies 4.56 eV above the valence-band top and 1.20 eV below the conduction-band bottom. (+1/0) isn't settled: at a charge of 0, a further electron may well be held like the one before it, but this method can't show by how much. It isn't known whether the defect can turn negative.", "Counting from the valence-band top, the study from r²SCAN's energies, in HSE06's gap of 4.4 eV, has (+2/+1) at 3.38 eV; (+1/0) not settled. That puts (+2/+1) 1.01 eV below HSE06's conduction-band bottom. That study's energy at a charge of +1 isn't plain r²SCAN's, whose self-interaction tends to spread a carrier. The trapped electron's energy is taken from its orbital, as calculated in the same structure without that carrier.", "At a charge of +2, its 2 nearest Ti (at first 1.91 Å away) move about 0.35 Å outwards, and its nearest Mg (at first 2.08 Å away) moves about 0.3 Å outwards. At a charge of +1, with one unpaired electron and 64% of the atoms' spin on one Ti, its 2 nearest Ti (at first 1.91 Å away) move about 0.35 Å outwards, and its nearest Mg (at first 2.08 Å away) moves about 0.25 Å outwards.", "At a charge of +1, DD-RSH-CAM leaves a force of 1.3 eV/Å, net of any in the perfect cell, on an atom, so that state might gain up to some tenths of an eV by relaxing. With self-interaction taken out, the study in r²SCAN traps an electron 1.01 eV from the conduction-band bottom, at a charge of +1. Methods can differ by half an eV or more on such a carrier, even on one structure.", "The remaining notes are on the crystal's structure and ground state.", "Learned potentials relaxed some other structures of this formula and put them higher, and DFT didn't calculate them, so one may still be lower."]}, "run_times": {"this_property": ["Our DFT code, r²SCAN DFPT permittivity and Born charges with their ground state (26 atoms, 48 k-points, further k-points of its own for the field's response): 22 s on 16 vCPUs (AMD EPYC).", "Our DFT code, RPA@r²SCAN dielectric matrix at one q-point with its ground state (26 atoms, 4 k-points, 1,181 empty bands, 150 eV screening cutoff): 29 s on 16 vCPUs (AMD EPYC).", "Our DFT code, DD-RSH-CAM single point (26 atoms, 32 k-points): 68 s on 16 vCPUs (Intel Xeon 6975P-C).", "Our DFT code, DD-RSH-CAM's screened stand-in single point with band energies (26 atoms, 32 k-points, bands at 1 k-point): 94 s on 16 vCPUs (Intel Xeon).", "Our DFT code, r²SCAN single point (26 atoms, 48 k-points): 7 s on 4 vCPUs (Intel Xeon 6975P-C).", "Our DFT code, HSE06 single point with band energies (26 atoms, 32 k-points, bands at 1 k-point): 62 s on 16 vCPUs (AMD EPYC).", "Our DFT code, r²SCAN single point with band energies (26 atoms, 75 k-points, bands at 4 k-points): 15 s on 4 vCPUs (Intel Xeon 6975P-C).", "Our DFT code, r²SCAN DFPT Γ-point phonons, permittivity and Born charges with their ground state (26 atoms, 48 k-points, further k-points of its own for the field's response): 72 s on 16 vCPUs (AMD EPYC).", "pydefect, finite-size charge corrections, 16 runs: 2 to 7 s each on 4 vCPUs, summing to 53 s.", "Our DFT code, DD-RSH-CAM single point of a supercell, 3 runs (1 k-point): from 4.0 min (77 atoms) to 13 min (78 atoms) on 4 vCPUs (Intel Xeon), summing to 26 min.", "Its runs, timed or not, include those on the perfect crystal, and the semilocal search for the defect's structures."]}}